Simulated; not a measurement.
{"formula": "ScHf2Fe", "space_group": "Cmcm", "property": "Bader charges", "method": {"name": "r²SCAN, with Bader's analysis of the density", "program": "our DFT code", "known_error": "In our tests on over 100 crystals, our DFT code's and VASP's mean charges of an element differed by 0.01 e in the median, and by about 0.3 e at most, in perchlorates, where our DFT code's match a calculation with all the electrons."}, "notes": ["A Bader charge is not an oxidation state: in a salt it's usually smaller, and in an alloy it also counts how the atoms share the space.", "Our own script averages the atoms' charges, and gives any maximum of the density on a bond between two like atoms of a non-metal or metalloid to those atoms.", "Electrons between the atoms, as in an electride, count as an atom's unless the density has a maximum there.", "The values leave out spin–orbit coupling.", "The remaining notes are on the crystal's structure and ground state.", "r²SCAN puts the magnetic metals Cr, Fe and Co too low in energy beside many of their compounds, so one that has been made can seem unstable, most of all where that element is among its competing phases.", "r²SCAN can give a metal moments that are too large, or that the real one lacks, and can choose the wrong order."], "values": {"mean_charges_e": {"Sc": 1.31, "Hf": 0.41, "Fe": -2.13}, "mean_basin_volumes_Å3": {"Sc": 12.8, "Hf": 21.6, "Fe": 23.1}}, "structure": {"cell": {"a": 3.387, "b": 11.139, "c": 8.391}, "sites": [["Sc", "4c", 0, 0.0615, 0.25], ["Hf", "8f", 0, 0.3595, 0.0595], ["Fe", "4c", 0, 0.7546, 0.25]], "relaxed_in": "r²SCAN", "starting_structure": "a calculated one from the Alexandria database"}, "ground_state": {"method": "r²SCAN", "program": "our DFT code", "energy_above_hull_meV_per_atom": 111, "magnetic_order": "antiferromagnetic"}, "run_times": {"this_property": ["Our DFT code, r²SCAN single point with Bader charges (16 atoms, 324 k-points, spin-polarised): 3.8 min on 16 vCPUs (AMD EPYC)."]}}